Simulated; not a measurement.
{"formula": "Cu2CoF9", "space_group": "C2/m", "property": "altermagnetism and spin splitting", "method": {"name": "r²SCAN+U (U = 2.3 eV on Co)", "program": "dft", "known_error": "Its classing of a given order agreed with a second analysis for all 137 antiferromagnets in our tests, so it is as sure as the calculated order and structure."}, "notes": ["In the calculated order, spins are opposed in all of the Cu–Cu pairs at 3.73 Å and in all of the Co–Cu pairs at 3.75 Å. The real crystal's pattern can be another.", "The remaining notes are on the crystal's structure and ground state.", "r²SCAN+U can choose the wrong magnetic order, or give one to a crystal that really has none.", "With a U, an order of the d orbitals can distort a crystal far more than it really does."], "caution": "The crystal's structure or ground state is in some doubt; see the notes after the results.", "values": {"is_altermagnet": false, "largest_spin_moment_within_a_sphere_μB": 3.02}, "structure": {"cell": {"a": 9.177, "b": 5.326, "c": 6.467, "beta": 90.49}, "sites": [["Cu", "4i", 0.334, 0, 0.6647], ["Co", "2a", 0, 0, 0], ["F", "2d", 0, 0.5, 0.5], ["F", "4f", 0.25, 0.25, 0.5], ["F", "4i", 0.1714, 0, 0.8357], ["F", "8j", 0.08, 0.2518, 0.1676]], "relaxed_in": "r²SCAN+U (U = 2.3 eV on Co)", "starting_structure": "a calculated one, made by putting other elements into a structure from the Materials Project or the Crystallography Open Database and relaxing it with the learned potential PET-OMat"}, "ground_state": {"method": "r²SCAN+U", "program": "dft", "energy_above_hull_meV_per_atom": 36, "magnetic_order": "antiferromagnetic"}, "notes_on_the_results": {"notes": ["It isn't an altermagnet, since a translation takes one spin's atoms to the other's, which makes the two spins' bands the same at every k-point. None of the orders that were searched is one.", "The remaining notes are on the crystal's structure and ground state.", "The crystal's structure is within 0.1 Å of space group P-3m1.", "The crystal's relaxation began in space group P-3m1 with 12 atoms in the primitive cell, and didn't keep that symmetry.", "The crystal has moments on Cu, which has no U, and in our tests on such compounds the gap in r²SCAN+U was typically a third of HSE06's."]}}